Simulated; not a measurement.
{"formula": "K4Na2Si6O15", "space_group": "C2/c", "property": "point defect", "of": {"defect": "Mg on Na's site"}, "method": {"name": "HSE06 supercell at one k-point, with the atoms held where r²SCAN left them after a search in PBEsol, and corrected for its size", "program": "VASP 6.6.1, with our DFT code for the band gap and the permittivities, and pydefect 0.10.1 for the correction"}, "notes": ["Charges from +1 to −1 were calculated, in a supercell of 108 atoms whose images lie 10.5 Å apart. There, at one mean-value k-point, away from Γ, VASP relaxed ten defect structures with PBEsol, and then, with r²SCAN, the best at each charge that the defect held. A relaxation stops, often at its first step in the second functional, once it is predicted to gain under 4 meV more in the first or 8 meV in the second, and that gain is counted. One that runs out of steps may have up to 50 meV left. The size correction (after Kumagai and Oba) uses a static permittivity of 5.1 to 6.9 by axis.", "Only the nearest neighbours are listed, so longer bonds may be left out.", "The remaining notes are on the crystal's structure and ground state.", "The gap in r²SCAN is typically 20 to 30% too narrow, by our tests."], "caution": "Some of these results are doubtful; see the notes after them.", "structure": {"cell": {"a": 19.759, "b": 7.329, "c": 12.685, "beta": 117.91}, "sites": [["K", "8f", 0.0634, 0.1257, 0.1686], ["K", "8f", 0.2479, 0.3167, 0.1634], ["Na", "8f", 0.0813, 0.4121, 0.5904], ["Si", "8f", 0.0665, 0.2463, 0.887], ["Si", "8f", 0.1507, 0.1076, 0.5007], ["Si", "8f", 0.1746, 0.4531, 0.3856], ["O", "4e", 0, 0.7249, 0.25], ["O", "8f", 0.0422, 0.3157, 0.9815], ["O", "8f", 0.0867, 0.0254, 0.8961], ["O", "8f", 0.1321, 0.3089, 0.435], ["O", "8f", 0.1441, 0.1144, 0.6194], ["O", "8f", 0.1457, 0.3434, 0.9021], ["O", "8f", 0.1596, 0.4164, 0.2545], ["O", "8f", 0.234, 0.04, 0.5144]], "relaxed_in": "r²SCAN", "starting_structure": "a measured one from the Crystallography Open Database"}, "values": {"host_band_gap_eV": 5.99, "stable_charges": [1, 0], "further_charges_may_be_stable": true, "transition_levels": [{"charges": "+1/0", "above_valence_band_eV": 5.78, "below_conduction_band_eV": 0.21, "kind": "shallow donor"}]}, "ground_state": {"method": "r²SCAN", "program": "our DFT code", "energy_above_hull_meV_per_atom": 4, "magnetic_order": "none"}, "notes_on_the_results": {"notes": ["VASP then ran HSE06 on two of the defect's structures and on the perfect cell, with the atoms held. Those are the states that were stable in r²SCAN or might become so, and the hybrid hasn't tested any other charge. The valence-band top is the perfect cell's highest level, moved by r²SCAN's step from its k-point to the true top, and the gap of 6.0 eV is HSE06's by our DFT code.", "As the Fermi level rises through the gap, the defect's charge goes from +1 to 0. (+1/0) is shallow: no deeper state of its electron was found, and a hydrogen-like model with a calculated band mass of 0.51 free-electron masses binds it by roughly 0.21 eV. No negative state was found to be stable in the gap.", "Counting from the valence-band top, the study from r²SCAN's energies, in the same gap, has (+1/0) shallow, about 0.21 eV from the conduction-band bottom by a hydrogen-like model.", "At a charge of +1, it has 4 O at 1.97 to 2.02 Å, where Na had 5 O at 2.28 to 2.70 Å (of which 1 O is now 2.99 Å away).", "In HSE06 some of the charge is in a band at a charge of 0, so that state is left out.", "At a charge of −1 the extra electrons spread widely from each of the search's usual starting structures that settled in PBEsol, whose conduction band lies too low. So four distorted starting structures were relaxed again at a k-point where that band lies 0.53 eV higher. None gave a settled structure with those electrons localised in the gap. A DX centre isn't ruled out.", "These further numbers aren't settled. A state at a charge of 0 isn't counted, since some of the charge is in a band. If it is counted, then by HSE06's own states, at +1 and 0, (+1/0) lies 0.17 eV below the conduction-band bottom. The energy of so spread an electron depends on the cell. At its one k-point, the perfect crystal's lowest empty level lies 0.33 eV above the conduction-band bottom, and the electron gains up to 0.08 eV by exchange with itself.", "A shallow level's depth isn't the hybrid's own, since the model takes its mass and permittivity from the study in r²SCAN. HSE06 often makes so wide a gap too narrow, by a few tenths of an eV or, in the widest, by over 2 eV, so levels may lie further from one edge or both than is given, and one just inside the true gap may be missed."], "on_the_method": {"known_error": "Twenty donors' levels were 0.13 eV from measured ones on average, but the eight deeper than 0.1 eV were 0.3 off and the worst 1.2."}}, "run_times": {"this_property": ["Our DFT code, r²SCAN single point (54 atoms, 16 k-points): 23 s on 4 vCPUs (AMD EPYC).", "Our DFT code, HSE06 single point with band energies (54 atoms, 12 k-points, bands at 2 k-points): 6.3 min on 32 vCPUs (Intel Xeon).", "Our DFT code, r²SCAN single point with band energies (54 atoms, 30 k-points, bands at 4 k-points): 27 s on 4 vCPUs (Intel Xeon 6975P-C).", "Our DFT code, r²SCAN DFPT Γ-point phonons, permittivity and Born charges with their ground state (54 atoms, 16 k-points, further k-points of its own for the field's response): 2.1 min on 16 vCPUs (AMD EPYC).", "pydefect, finite-size charge corrections, 11 runs: 2 to 3 s each on 4 vCPUs (AMD EPYC), summing to 31 s.", "Its runs, timed or not, include those on the perfect crystal, and the semilocal search for the defect's structures."]}}